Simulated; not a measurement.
{"formula": "Pa2OBr8", "space_group": "Immm", "property": "spin–orbit splittings at the band edges", "method": {"name": "r²SCAN with spin–orbit coupling", "program": "dft", "known_error": "In our tests on 11 semiconductors with no atom heavier than tellurium, r²SCAN's split-off energies were typically 5% under the measured ones (in Carrier and Wei, arXiv:cond-mat/0403409), while its gaps are usually too narrow, and its spin splittings have had only one test against measurement (Sakano et al., arXiv:1205.3005)."}, "notes": ["The bands, and so the gap, were made self-consistent with spin–orbit coupling, with no atom moved.", "The crystal has an inversion, which with time reversal keeps every level twofold, so no band's spins are split.", "Coordinates of k are in the reciprocal axes of the conventional cell.", "The remaining notes are on the crystal's structure and ground state.", "Few compounds of Pa have been made, so a missing competing phase is likelier than usual.", "Where empty 5f levels set the gap, that in r²SCAN+rVV10 can be far narrower than a hybrid functional's, and we haven't tested it against measurement.", "With spin–orbit coupling a gap in r²SCAN+rVV10 is usually too narrow, so it needn't be nearer the real one than the gap without."], "caution": "The crystal's structure or ground state is in some doubt; see the notes after the results.", "structure": {"cell": {"a": 5.705, "b": 10.608, "c": 13.485}, "sites": [["Pa", "4i", 0, 0, 0.1528], ["O", "2a", 0, 0, 0], ["Br", "4i", 0, 0, 0.3502], ["Br", "4j", 0.5, 0, 0.143], ["Br", "8l", 0, 0.2505, 0.1446]], "relaxed_in": "r²SCAN+rVV10", "starting_structure": "a calculated one from the Alexandria database"}, "values": {"r²SCAN_gap_without_the_coupling_eV": 2.19, "r²SCAN_gap_with_the_coupling_eV": 1.96, "valence_top_at": "zone-boundary point k = (0, 0, 1)", "conduction_bottom_at": "zone-boundary point k = (0.5, 0.5, 0)", "valence_spin_splitting_meV": 0, "valence_spin_splitting_coefficient_α_eV_Å": 0, "conduction_spin_splitting_meV": 0, "conduction_spin_splitting_coefficient_α_eV_Å": 0}, "ground_state": {"method": "r²SCAN+rVV10", "program": "dft", "energy_above_hull_meV_per_atom": 78, "magnetic_order": "none"}, "notes_on_the_results": {"notes": ["Without the coupling, neither edge is a threefold level that lies clear of the other bands, so no split-off energy is given.", "The remaining notes are on the crystal's structure and ground state.", "The crystal's relaxation moved far from the starting structure."]}, "run_times": {"this_property": ["r²SCAN single point, 2 runs (11 atoms): 15 s (32 k-points) and 31 s (135 k-points) on 4 vCPUs (Intel Xeon).", "r²SCAN single point with band energies (11 atoms, 32 k-points, bands at 60 k-points): 7 s on 16 vCPUs (AMD EPYC).", "r²SCAN single point with band energies, 2 runs (11 atoms, 32 k-points): 19 s (bands at 37 k-points) and 22 s (bands at 11 k-points) on 4 vCPUs.", "r²SCAN+SOC single point with band energies (11 atoms, 32 k-points, with a search for the band edges over many further k-points): 16 s on 16 vCPUs (Intel Xeon).", "Together these used 12 vCPU-minutes."]}}